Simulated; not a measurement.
{"material": "amorphous SiO₂/largely crystalline HfO₂ with an oxide layer of 75% Dy and 25% Ca", "family": "dipole layers between amorphous silica and largely crystalline hafnia", "design": {"dopant": "Ca", "codopant": "Dy", "share": 75}, "added_cations_1e14_per_cm2": {"Ca": 1.81, "Dy": 5.44}, "method": "Learned potentials made this structure. NEP89 quenched the two films, and PET-MAD relaxed them, and then, with every mass set to 25 u, melted the middle of the stack at 5000 K, held it at 3200 K for 4.5 ps, cooled it to 1400 K in 9 ps and then to 100 K, and relaxed it. r²SCAN in our DFT code at 500 eV (PAW, Γ point, dipole correction) then relaxed it for up to 12 steps, towards 0.12 eV/Å. Atoms tagged 0 stayed where the potentials put them, and those tagged 2 moved as one body. The undoped stacks' and crystalline oxides' values were calculated beforehand in our DFT code, with the same PAW files. A threshold shift is the vacuum step of a blank, which is the same stack with a layer of HfO₂, less this stack's. The learned potential is poor for open 4f shells, so it melted Y in place of Dy, and only the DFT relaxation tells the two apart. There Dy is trivalent, with its 4f electrons held in the core, so their levels are left out of the gap.", "check_against_measurements": "This method missed its check: for six elements, differences between mean shifts were 0.32 V off, where 0.25 was allowed and predicting no change gives 0.44. That supports a large change's direction, and not its size. The other quantities are unchecked. No measured shift was compared for Ca. Measured with Dy alone, in other stacks: about −0.25 V from a 1 nm cap, of which an unknown share reached the interface (Van Elshocht et al., Journal of Vacuum Science and Technology B 27, 209, 2009).", "limits": "There is no silicon channel, gate metal or fixed charge, and the layer was put at the interface by hand. The potentials have no explicit long-range electrostatics. PET-MAD's energies favour large dipoles more than r²SCAN's do, so it probably exaggerates differences between layers. The slab's free faces can set its gap. The melt's height is fixed by an assumed volume for each oxide, which the added thickness mostly repeats.", "note": "This is one small glass. Its step scatters from glass to glass by 0.6 to 1.2 V, depending on the layer, so only the mean of many is a prediction. A state's shares are as our DFT code divides it among the atoms, and another division would give other shares.", "caution": "Some of these results are doubtful; see the notes after them.", "zero_of_the_shifts": "The blank only adds HfO₂ to HfO₂, which should shift nothing, yet its vacuum step lies 0.26 ± 0.05 V from that of the stack with no layer, for an unknown cause. So the zero of these shifts is unsure by about that much, and those from the blank were mostly more negative than the measured ones.", "threshold_shift_of_all_cells_V": {"mean": -0.595, "standard_error": 0.078, "cells": 128, "mean_from_the_stack_with_no_layer": -0.33}, "r2SCAN": {"vacuum_step_hafnia_less_silica_eV": -2.802, "slab_gap_eV": 3.292, "highest_filled_state_shares": {"Si": 0.03, "O": 0.95, "Hf": 0.0, "Dy": 0.01, "Ca": 0.01}, "lowest_empty_state_shares": {"Si": 0.0, "O": 0.39, "Hf": 0.61, "Dy": 0.0, "Ca": 0.0}, "threshold_shift_V": 1.383, "largest_force_left_eV_per_angstrom": 0.587, "dopants": {"Ca": {"effective_coordination_number": 4.52, "oxygen_bond_angstrom": 2.323, "share_of_its_oxygens_on_Si": 0.8, "share_of_its_oxygens_on_Hf": 0.4}, "Dy": {"effective_coordination_number": 5.31, "oxygen_bond_angstrom": 2.273, "share_of_its_oxygens_on_Si": 0.47, "share_of_its_oxygens_on_Hf": 0.57}}, "Si_O_Si_bridges": 41, "oxygens_on_one_Si": 15, "O_O_bonds": 0}, "structure_from_the_learned_potentials": {"cell_angstrom": [10.5, 10.5, 29.0], "elements": "Si O O Si Si Si Si O O Si Si O Si O O O O O O Si O O Si O O O O Si O Si O Si O O O O O O Si O O O Si O Si O Si Si O Si O Si Si O O Si O O O O O O O Si O Si O O O O O O O O O Hf Hf Hf O O O Hf O Hf O Hf O Hf Hf Hf O O O Hf O O Hf Hf O O Hf Hf O O O Hf O O Hf O O Hf O O O O O Hf Hf O O Hf O O Hf O O Hf Hf O O O O O O O O O O O Hf O O O Dy O O Dy O O Ca O Dy O O O Dy Ca O Dy Dy O O", "tags": "0001100000110101011101100110010111110111010011111000110111100100101010101212122222122221221121121121212111221112112121221122122221112112112111221111111111111111111", "positions_angstrom": [[0.76, 0.581, 5.877], [4.452, 4.374, 8.043], [8.65, 3.185, 6.766], [4.174, 5.928, 11.669], [9.658, 5.412, 10.232], [4.683, 7.5, 6.576], [5.706, 1.906, 5.969], [0.191, 9.733, 6.584], [2.17, 0.05, 5.224], [8.631, 1.666, 6.177], [7.015, 6.715, 10.676], [5.778, 5.937, 11.326], [9.533, 9.768, 7.726], [1.348, 3.35, 13.083], [4.379, 6.017, 5.964], [10.451, 4.488, 11.376], [1.183, 1.844, 6.802], [1.358, 2.175, 10.719], [8.335, 5.84, 11.104], [8.27, 1.079, 12.433], [5.341, 3.475, 5.705], [5.666, 10.176, 9.448], [7.818, 5.829, 15.242], [3.704, 10.429, 7.479], [3.813, 7.754, 7.932], [2.646, 10.43, 11.126], [10.234, 6.834, 9.719], [9.352, 4.511, 7.37], [2.787, 3.875, 6.066], [1.735, 7.842, 15.091], [4.206, 8.718, 5.586], [3.062, 3.356, 13.109], [10.073, 9.644, 9.254], [7.04, 6.149, 16.678], [8.512, 10.324, 13.445], [7.698, 0.454, 11.016], [7.197, 1.58, 5.427], [7.143, 8.326, 10.926], [3.157, 4.506, 9.046], [6.552, 5.663, 14.215], [8.646, 0.603, 7.419], [3.522, 7.218, 10.713], [1.56, 3.396, 7.014], [2.054, 3.38, 8.559], [2.887, 7.325, 9.175], [0.971, 8.26, 16.454], [0.31, 8.392, 10.04], [2.852, 1.451, 10.807], [1.73, 8.405, 9.251], [7.62, 7.162, 7.725], [9.89, 1.242, 5.184], [4.726, 0.668, 8.51], [6.489, 9.852, 10.858], [3.648, 4.669, 10.561], [8.622, 8.436, 7.722], [0.398, 2.935, 11.737], [6.97, 6.616, 9.075], [3.835, 1.6, 9.52], [4.311, 7.122, 13.024], [9.582, 4.357, 8.966], [0.354, 4.46, 6.734], [0.379, 8.549, 11.6], [4.675, 0.869, 5.25], [4.265, 4.461, 6.419], [9.594, 2.072, 12.175], [3.661, 10.243, 5.854], [2.329, 5.874, 8.74], [8.454, 5.859, 7.141], [1.123, 6.761, 14.102], [5.608, 1.663, 7.586], [7.074, 1.869, 13.195], [6.298, 7.531, 6.838], [9.634, 4.971, 19.986], [6.489, 1.532, 23.814], [7.749, 8.77, 19.119], [5.051, 1.531, 22.288], [2.985, 3.644, 16.383], [10.307, 5.026, 22.284], [6.163, 10.28, 22.001], [8.934, 5.025, 23.752], [3.638, 6.786, 21.809], [10.301, 1.53, 22.285], [9.813, 6.985, 18.113], [5.049, 8.532, 22.294], [3.636, 10.284, 21.806], [7.636, 10.279, 23.386], [8.896, 3.271, 21.801], [3.543, 6.955, 19.707], [7.639, 6.778, 23.386], [7.64, 3.276, 23.384], [6.003, 8.394, 15.51], [2.27, 10.113, 18.038], [3.678, 8.536, 23.766], [8.737, 3.095, 19.577], [4.593, 5.0, 16.131], [8.889, 6.781, 21.802], [3.615, 10.227, 19.62], [8.932, 10.26, 19.696], [1.237, 8.531, 23.813], [9.999, 2.969, 18.067], [2.386, 6.781, 23.391], [6.044, 1.641, 18.01], [6.172, 3.279, 21.993], [7.651, 1.218, 19.191], [2.333, 1.446, 19.832], [3.548, 3.119, 19.727], [0.923, 3.278, 21.993], [6.495, 5.027, 23.814], [0.986, 1.493, 18.335], [5.0, 10.342, 18.015], [4.61, 6.852, 18.023], [2.388, 3.278, 23.387], [1.858, 6.533, 18.715], [2.347, 8.621, 19.968], [0.916, 6.78, 22.0], [4.867, 8.563, 20.123], [0.914, 10.282, 22.0], [8.646, 6.92, 19.687], [2.384, 10.282, 23.39], [8.93, 8.531, 23.756], [8.991, 6.774, 14.684], [4.958, 6.773, 14.892], [3.679, 1.531, 23.762], [3.645, 3.277, 21.805], [5.778, 5.109, 17.984], [6.164, 6.782, 22.003], [1.243, 5.028, 23.813], [10.3, 8.531, 22.286], [5.056, 5.028, 22.289], [7.064, 3.555, 18.475], [4.563, 3.129, 17.896], [10.097, 8.523, 20.196], [8.886, 10.281, 21.799], [6.908, 6.203, 19.253], [2.09, 3.668, 18.46], [6.49, 8.53, 23.816], [10.064, 1.552, 20.191], [4.885, 1.56, 20.079], [1.237, 1.534, 23.815], [4.48, 4.99, 19.985], [0.907, 8.425, 18.46], [5.537, 9.885, 12.161], [3.683, 5.03, 23.758], [8.93, 1.525, 23.759], [3.387, 9.165, 12.579], [1.33, 4.659, 15.974], [8.542, 4.355, 15.281], [6.111, 8.352, 17.778], [3.531, 2.925, 14.598], [6.371, 1.474, 16.106], [9.906, 8.588, 13.48], [3.555, 2.255, 12.058], [10.464, 5.015, 14.254], [1.994, 1.799, 16.588], [3.676, 4.85, 12.932], [1.658, 9.268, 14.237], [2.777, 10.349, 15.85], [6.42, 3.338, 14.62], [4.162, 10.388, 14.33], [6.282, 10.414, 14.305], [0.402, 5.076, 17.963], [3.277, 7.724, 15.554], [10.258, 10.319, 18.208]]}, "structure_after_r2SCAN": {"cell_angstrom": [10.5, 10.5, 29.0], "elements": "Si O O Si Si Si Si O O Si Si O Si O O O O O O Si O O Si O O O O Si O Si O Si O O O O O O Si O O O Si O Si O Si Si O Si O Si Si O O Si O O O O O O O Si O Si O O O O O O O O O Hf Hf Hf O O O Hf O Hf O Hf O Hf Hf Hf O O O Hf O O Hf Hf O O Hf Hf O O O Hf O O Hf O O Hf O O O O O Hf Hf O O Hf O O Hf O O Hf Hf O O O O O O O O O O O Hf O O O Dy O O Dy O O Ca O Dy O O O Dy Ca O Dy Dy O O", "tags": "0001100000110101011101100110010111110111010011111000110111100100101010101212122222122221221121121121212111221112112121221122122221112112112111221111111111111111111", "positions_angstrom": [[0.76, 0.581, 5.877], [4.452, 4.374, 8.043], [8.65, 3.185, 6.766], [4.109, 5.88, 11.608], [9.605, 5.399, 10.234], [4.683, 7.5, 6.576], [5.706, 1.906, 5.969], [0.191, 9.733, 6.584], [2.17, 0.05, 5.224], [8.631, 1.666, 6.177], [6.981, 6.692, 10.658], [5.715, 5.935, 11.27], [9.533, 9.768, 7.726], [1.248, 3.296, 12.972], [4.379, 6.017, 5.964], [10.355, 4.436, 11.373], [1.183, 1.844, 6.802], [1.231, 2.071, 10.646], [8.278, 5.789, 11.124], [8.092, 1.088, 12.426], [5.341, 3.475, 5.705], [5.659, 10.124, 9.374], [7.597, 5.86, 15.256], [3.704, 10.429, 7.479], [3.813, 7.754, 7.932], [2.612, 10.37, 10.963], [10.201, 6.852, 9.854], [9.352, 4.511, 7.37], [2.787, 3.875, 6.066], [1.44, 7.63, 14.979], [4.206, 8.718, 5.586], [2.924, 3.268, 13.001], [10.042, 9.648, 9.278], [6.509, 6.18, 16.537], [8.324, 10.328, 13.427], [7.596, 0.438, 10.995], [7.197, 1.58, 5.427], [7.178, 8.296, 10.896], [3.143, 4.503, 9.009], [6.393, 5.419, 14.198], [8.646, 0.603, 7.419], [3.417, 7.174, 10.651], [1.56, 3.396, 7.014], [2.054, 3.38, 8.559], [2.835, 7.301, 9.102], [0.535, 7.403, 16.286], [0.32, 8.413, 10.03], [2.771, 1.395, 10.693], [1.662, 8.363, 9.139], [7.62, 7.162, 7.725], [9.89, 1.242, 5.184], [4.726, 0.668, 8.51], [6.428, 9.796, 10.796], [3.564, 4.648, 10.547], [8.622, 8.436, 7.722], [0.283, 2.848, 11.667], [6.979, 6.579, 9.064], [3.823, 1.614, 9.48], [4.15, 7.023, 12.921], [9.582, 4.357, 8.966], [0.354, 4.46, 6.734], [0.544, 8.631, 11.585], [4.675, 0.869, 5.25], [4.265, 4.461, 6.419], [9.451, 2.064, 12.172], [3.661, 10.243, 5.854], [2.302, 5.85, 8.664], [8.454, 5.859, 7.141], [0.943, 6.713, 13.742], [5.608, 1.663, 7.586], [6.876, 1.875, 13.143], [6.298, 7.531, 6.838], [9.023, 4.723, 19.648], [5.858, 1.284, 23.504], [7.131, 8.546, 18.917], [4.42, 1.283, 21.979], [2.531, 3.471, 16.168], [9.675, 4.778, 21.974], [5.532, 10.032, 21.692], [8.303, 4.777, 23.443], [3.006, 6.538, 21.499], [9.67, 1.283, 21.976], [9.12, 6.778, 17.795], [4.418, 8.284, 21.984], [3.004, 10.036, 21.496], [7.005, 10.032, 23.077], [8.264, 3.023, 21.491], [2.865, 6.673, 19.41], [7.008, 6.531, 23.077], [7.009, 3.028, 23.075], [5.606, 8.333, 15.341], [1.618, 9.782, 17.67], [3.047, 8.288, 23.456], [8.226, 2.86, 19.232], [4.237, 4.778, 15.915], [8.258, 6.533, 21.492], [2.96, 9.968, 19.295], [8.361, 10.02, 19.38], [0.606, 8.283, 23.504], [9.466, 2.691, 17.718], [1.755, 6.533, 23.081], [5.46, 1.449, 17.775], [5.541, 3.031, 21.683], [7.08, 0.978, 18.874], [1.706, 1.189, 19.44], [2.886, 2.891, 19.418], [0.292, 3.031, 21.684], [5.864, 4.779, 23.504], [0.402, 1.198, 17.908], [4.305, 10.155, 17.648], [3.979, 6.597, 17.774], [1.757, 3.031, 23.078], [1.137, 6.205, 18.586], [1.716, 8.375, 19.66], [0.284, 6.533, 21.691], [4.231, 8.341, 19.803], [0.282, 10.034, 21.69], [8.048, 6.676, 19.396], [1.753, 10.034, 23.08], [8.299, 8.283, 23.447], [8.617, 6.833, 14.434], [4.714, 6.615, 14.773], [3.048, 1.283, 23.453], [3.013, 3.029, 21.495], [5.22, 4.906, 17.8], [5.533, 6.534, 21.693], [0.612, 4.78, 23.504], [9.669, 8.284, 21.976], [4.424, 4.78, 21.98], [6.523, 3.343, 18.186], [4.011, 2.942, 17.687], [9.501, 8.276, 19.899], [8.255, 10.034, 21.49], [6.26, 6.012, 19.073], [1.506, 3.51, 18.116], [5.859, 8.282, 23.507], [9.488, 1.29, 19.877], [4.248, 1.309, 19.781], [0.606, 1.286, 23.505], [3.885, 4.738, 19.722], [0.295, 8.123, 18.147], [5.422, 9.742, 12.034], [3.052, 4.782, 23.449], [8.298, 1.278, 23.45], [2.953, 8.95, 12.401], [1.006, 4.531, 15.581], [8.656, 4.655, 15.668], [5.498, 8.134, 17.61], [3.321, 2.714, 14.473], [5.75, 1.345, 15.875], [9.682, 8.603, 13.326], [3.451, 2.209, 11.939], [10.167, 5.072, 13.928], [1.622, 1.586, 16.328], [3.715, 4.704, 12.918], [1.268, 9.173, 14.428], [2.754, 10.255, 15.718], [5.678, 3.248, 14.358], [3.819, 10.239, 13.96], [5.965, 10.267, 14.099], [-0.286, 4.884, 17.378], [2.999, 7.56, 15.38], [9.636, 10.034, 17.846]]}, "notes_on_the_results": {"known_limit": "Where our DFT code holds a lanthanide's 4f shell in the core, it uses pslibrary's PAW files with an added f projector. That projector was set by agreement with VASP, so a repeat in VASP isn't wholly independent. "}, "run_times": ["melt and quench of 2 cells with the learned potential PET-MAD, 64 runs (163 atoms): 2,611 to 8,496 s each on 4 vCPUs (AMD EPYC, Intel Xeon).", "r²SCAN relaxation in our DFT code, 128 runs (163 atoms): 133 to 1,072 s each on 16 vCPUs (AMD EPYC, Intel Xeon).", "HSE06 single point in our DFT code, 4 runs (163 atoms): 507 to 1,267 s each on 16 vCPUs (AMD EPYC, Intel Xeon)."]}